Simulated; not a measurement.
{"material": "amorphous Nb₀.₆Hf₀.₄O₁.₄N₀.₆ on 4H-SiC", "family": "amorphous insulators on GaN and silicon carbide", "design": {"channel": "4H-SiC", "host": "Nb", "guest": "Hf", "share": 0.4, "nitrogen": 0.3}, "what": "one cell of amorphous Nb₀.₆Hf₀.₄O₁.₄N₀.₆", "formula": "Hf14Nb21N21O49", "method": "Quenched from the melt with the learned potential PET-MAD, which also gave the vibrations, and relaxed with its cell in r²SCAN (our DFT code). The gap with vibrations is from one snapshot, so its difference from the gap at rest is noisy. A gap is at Γ. It passes over one filled level for every 20 anions, and up to as many empty ones that are spread over fewer than ten atoms. Our DFT code is version 0.2.0, and VASP is version 6.6.1, in our patched build r10. PET-MAD gives forces in two ways, as the gradient of its energy and by a quicker direct prediction, which needn't agree with it. This cell was quenched with the gradient, and the glasses in the method's own check against measurements with the direct forces. The optical permittivity is from r²SCAN in VASP.", "check_against_measurements": {"summary": "Barriers for holes were compared with 18 photoemission values from three groups, mostly of simple oxides on GaN. A change of insulator within one group's values was 0.63 eV off, against 1.03 eV for predicting no change, but among the metal oxides alone it was hardly better than predicting no change. Barriers for electrons failed the same check (1.6 eV off, no better than no change), and oxynitrides, the interface's own dipole and the other properties are unchecked.", "properties": {"barrier for holes": {"bar": "missed, with an error in a change of 0.63 eV, where 0.5 was allowed and predicting no change gives 1.03", "least_change_taken_as_resolved": "0.65 eV"}}, "failed": {"barrier for electrons": "an error in a change of 1.63 eV, against a bar of 0.50 and 1.60 for predicting no change"}}, "known_limit": "Against 12 measured cases on GaN and SiC, ten of this method's conduction edges were within about 0.8 eV, as often high as low. MgO's was about 3 eV too low, and that of an oxide of Al and Ti 1.5 eV too high. So a change in the barrier for electrons between insulators was no better than predicting none.", "caveats": ["By our own rule, a cell is partly crystallised if its cations' strongest Bragg peak is over half a perfect crystal's. Glassy ones have 0.15 to 0.4 of it, and some lie between.", "The hybrid's gaps of these glasses can miss those of real films by about 2 eV either way. Silica's is 9.9 eV against a measured 8.9 (Afanas'ev and Stesmans, 2000), and MgO's barriers on GaN are 2.3 eV for holes and 0.1 for electrons, against a measured 1.2 and 2.8 (Supardan and colleagues, 2019)."], "quench_ps": 14.1, "partly_crystallised": false, "density_g_cm3": 6.397, "optical_permittivity_zz": 5.759, "gap_ev": {"r2scan": 2.648, "hse06": 3.475, "dielectric_dependent_pbe0": 3.629, "dielectric_dependent_pbe0_with_vibrations": 3.459}, "cations": {"Hf": {"anions_around": 6.0, "median_bond_angstrom": 2.124}, "Nb": {"anions_around": 5.524, "median_bond_angstrom": 2.006}}, "largest_force_left_ev_angstrom": 0.042, "structure_from_learned_potential": {"lattice_angstrom": [[11.264, 0.0, 0.0], [0.0, 11.264, 0.0], [0.0, 0.0, 11.264]], "sites_fractional": [["O", 0.5756, 0.0247, 0.04], ["Hf", 0.9937, 0.6028, 0.5087], ["Nb", 0.0373, 0.0392, 0.2051], ["O", 0.9263, 0.5065, 0.8661], ["Hf", 0.3066, 0.1306, 0.6757], ["N", 0.4328, 0.4184, 0.9028], ["N", 0.1792, 0.3271, 0.2138], ["Hf", 0.7254, 0.5018, 0.634], ["O", 0.4584, 0.9899, 0.3333], ["O", 0.116, 0.727, 0.4303], ["Nb", 0.0032, 0.8725, 0.4123], ["N", 0.6948, 0.2698, 0.2766], ["O", 0.4971, 0.3533, 0.3954], ["Nb", 0.6368, 0.4191, 0.323], ["O", 0.5401, 0.793, 0.8573], ["O", 0.8161, 0.6403, 0.5501], ["O", 0.9617, 0.1983, 0.2407], ["O", 0.9149, 0.4476, 0.606], ["O", 0.6611, 0.3807, 0.0673], ["Nb", 0.2855, 0.3385, 0.8843], ["N", 0.3127, 0.1687, 0.3555], ["O", 0.2111, 0.031, 0.5649], ["Nb", 0.3001, 0.2024, 0.1843], ["O", 0.1277, 0.3657, 0.9812], ["O", 0.5257, 0.8355, 0.1513], ["N", 0.9401, 0.4431, 0.1003], ["O", 0.7886, 0.0634, 0.6595], ["Nb", 0.0268, 0.1245, 0.8616], ["O", 0.4273, 0.6415, 0.0321], ["N", 0.1407, 0.9604, 0.3322], ["O", 0.072, 0.6717, 0.6731], ["Nb", 0.8975, 0.9349, 0.7172], ["Nb", 0.5412, 0.329, 0.7579], ["Nb", 0.4879, 0.7227, 0.677], ["N", 0.3434, 0.6898, 0.7882], ["O", 0.1193, 0.7181, 0.9164], ["O", 0.7178, 0.8776, 0.566], ["O", 0.319, 0.2369, 0.0086], ["Nb", 0.3466, 0.574, 0.1854], ["O", 0.7364, 0.552, 0.257], ["Nb", 0.9556, 0.2854, 0.5915], ["O", 0.282, 0.5086, 0.3308], ["O", 0.1773, 0.192, 0.8016], ["N", 0.9755, 0.8993, 0.5679], ["N", 0.609, 0.2052, 0.6733], ["O", 0.7699, 0.8258, 0.0279], ["Nb", 0.7919, 0.1283, 0.3369], ["Hf", 0.15, 0.3972, 0.3939], ["N", 0.3652, 0.7128, 0.2634], ["O", 0.4949, 0.4869, 0.1927], ["Nb", 0.0355, 0.306, 0.1218], ["Hf", 0.9724, 0.8187, 0.9574], ["N", 0.5589, 0.7152, 0.4617], ["O", 0.1071, 0.2776, 0.5256], ["Nb", 0.7198, 0.7595, 0.4544], ["Nb", 0.7454, 0.1704, 0.8067], ["O", 0.5956, 0.2157, 0.903], ["Hf", 0.609, 0.0252, 0.6141], ["O", 0.1896, 0.4889, 0.8203], ["O", 0.3432, 0.8413, 0.4433], ["Nb", 0.2836, 0.0045, 0.4188], ["Nb", 0.498, 0.8259, 0.3223], ["O", 0.4816, 0.2008, 0.1871], ["N", 0.8622, 0.7956, 0.8066], ["N", 0.0038, 0.4928, 0.3563], ["Nb", 0.6805, 0.9119, 0.1426], ["Hf", 0.4888, 0.9603, 0.9007], ["O", 0.8067, 0.2493, 0.9703], ["N", 0.0402, 0.9619, 0.8219], ["Hf", 0.2797, 0.6681, 0.4288], ["O", 0.4881, 0.8775, 0.6438], ["O", 0.3624, 0.2961, 0.7246], ["Nb", 0.2957, 0.7204, 0.9443], ["Hf", 0.9042, 0.5821, 0.2284], ["O", 0.6469, 0.6602, 0.7099], ["Hf", 0.5453, 0.5036, 0.0152], ["Hf", 0.0603, 0.5398, 0.9746], ["Hf", 0.5015, 0.1784, 0.3743], ["N", 0.913, 0.9933, 0.3278], ["N", 0.6803, 0.8496, 0.308], ["N", 0.7466, 0.0675, 0.1756], ["O", 0.4414, 0.1003, 0.5448], ["Hf", 0.7057, 0.7325, 0.8745], ["O", 0.0, 0.9231, 0.0973], ["N", 0.9344, 0.2175, 0.7449], ["Nb", 0.7963, 0.4234, 0.936], ["N", 0.7297, 0.376, 0.7839], ["N", 0.6987, 0.5722, 0.9484], ["O", 0.3349, 0.8725, 0.9732], ["O", 0.2172, 0.5875, 0.0731], ["Hf", 0.6446, 0.1983, 0.0859], ["O", 0.9027, 0.7265, 0.3622], ["O", 0.361, 0.6432, 0.5841], ["O", 0.5499, 0.4619, 0.6575], ["O", 0.0307, 0.1524, 0.0311], ["O", 0.8472, 0.048, 0.8749], ["O", 0.9632, 0.6721, 0.0751], ["O", 0.3772, 0.0434, 0.7988], ["Nb", 0.2103, 0.5921, 0.6877], ["O", 0.627, 0.0087, 0.7956], ["O", 0.6588, 0.0873, 0.435], ["O", 0.2074, 0.0739, 0.1514], ["O", 0.7053, 0.4382, 0.4708], ["O", 0.8659, 0.2189, 0.4717], ["N", 0.175, 0.5192, 0.5365]]}, "structure_after_r2scan": {"lattice_angstrom": [[11.094, 0.086, 0.098], [0.086, 11.587, 0.125], [0.098, 0.125, 11.166]], "sites_fractional": [["O", 0.5759, 0.0311, 0.0385], ["Hf", 0.9932, 0.6061, 0.5116], ["Nb", 0.0408, 0.0401, 0.2003], ["O", 0.9339, 0.5028, 0.8641], ["Hf", 0.2999, 0.1271, 0.6823], ["N", 0.4362, 0.4179, 0.8963], ["N", 0.1785, 0.3241, 0.22], ["Hf", 0.7189, 0.5049, 0.6292], ["O", 0.4592, 0.9889, 0.3416], ["O", 0.1165, 0.7226, 0.4224], ["Nb", 0.0003, 0.8641, 0.402], ["N", 0.7032, 0.2704, 0.2738], ["O", 0.4952, 0.3457, 0.3945], ["Nb", 0.6365, 0.413, 0.3203], ["O", 0.5396, 0.7982, 0.858], ["O", 0.8111, 0.641, 0.5476], ["O", 0.9621, 0.1932, 0.2393], ["O", 0.9094, 0.4498, 0.6068], ["O", 0.661, 0.3762, 0.0594], ["Nb", 0.2898, 0.3394, 0.8825], ["N", 0.3115, 0.1597, 0.3588], ["O", 0.2101, 0.028, 0.5701], ["Nb", 0.3019, 0.2019, 0.1882], ["O", 0.1299, 0.3681, 0.9839], ["O", 0.5226, 0.8505, 0.1487], ["N", 0.9425, 0.4439, 0.1061], ["O", 0.7948, 0.053, 0.6604], ["Nb", 0.0202, 0.1228, 0.8644], ["O", 0.4306, 0.6388, 0.0266], ["N", 0.142, 0.9565, 0.3294], ["O", 0.067, 0.6703, 0.6733], ["Nb", 0.9055, 0.9303, 0.7134], ["Nb", 0.5461, 0.3271, 0.752], ["Nb", 0.4833, 0.7343, 0.6746], ["N", 0.3378, 0.6981, 0.7846], ["O", 0.1164, 0.7175, 0.9165], ["O", 0.7117, 0.8773, 0.5699], ["O", 0.3228, 0.2402, 0.0098], ["Nb", 0.3519, 0.5773, 0.1842], ["O", 0.7303, 0.5469, 0.253], ["Nb", 0.9522, 0.2917, 0.5889], ["O", 0.2809, 0.5133, 0.3279], ["O", 0.1691, 0.1936, 0.8029], ["N", 0.9702, 0.8758, 0.5612], ["N", 0.6247, 0.2058, 0.6705], ["O", 0.7693, 0.8251, 0.0268], ["Nb", 0.7976, 0.1304, 0.3357], ["Hf", 0.1518, 0.4047, 0.3968], ["N", 0.3757, 0.7105, 0.2629], ["O", 0.4969, 0.4837, 0.1907], ["Nb", 0.037, 0.3074, 0.1227], ["Hf", 0.9674, 0.8162, 0.9641], ["N", 0.5554, 0.7237, 0.4676], ["O", 0.1098, 0.2846, 0.5306], ["Nb", 0.7183, 0.7654, 0.4574], ["Nb", 0.7494, 0.1673, 0.8035], ["O", 0.6019, 0.2165, 0.9009], ["Hf", 0.61, 0.0264, 0.6178], ["O", 0.1959, 0.4917, 0.8237], ["O", 0.339, 0.8374, 0.4393], ["Nb", 0.279, 0.9998, 0.4206], ["Nb", 0.4949, 0.8291, 0.3223], ["O", 0.4843, 0.2015, 0.1908], ["N", 0.8633, 0.7979, 0.8079], ["N", 0.0031, 0.4961, 0.362], ["Nb", 0.6815, 0.9174, 0.1413], ["Hf", 0.4856, 0.9587, 0.9078], ["O", 0.818, 0.2537, 0.9667], ["N", 0.0414, 0.966, 0.8182], ["Hf", 0.2828, 0.6663, 0.4276], ["O", 0.4803, 0.8863, 0.6433], ["O", 0.3678, 0.2849, 0.7289], ["Nb", 0.2936, 0.7222, 0.9451], ["Hf", 0.8993, 0.5797, 0.23], ["O", 0.6383, 0.6578, 0.712], ["Hf", 0.5482, 0.5008, 0.0098], ["Hf", 0.0621, 0.5397, 0.977], ["Hf", 0.5015, 0.1756, 0.3823], ["N", 0.9144, 0.9926, 0.3248], ["N", 0.6813, 0.8497, 0.3057], ["N", 0.7435, 0.0682, 0.1779], ["O", 0.4444, 0.1075, 0.5549], ["Hf", 0.7042, 0.7299, 0.8731], ["O", 0.0065, 0.9249, 0.0937], ["N", 0.929, 0.2182, 0.7424], ["Nb", 0.7996, 0.4217, 0.9294], ["N", 0.7243, 0.3855, 0.782], ["N", 0.7039, 0.5727, 0.9494], ["O", 0.328, 0.8685, 0.9778], ["O", 0.2173, 0.5906, 0.0749], ["Hf", 0.645, 0.1978, 0.0851], ["O", 0.8997, 0.7237, 0.3556], ["O", 0.3617, 0.6451, 0.585], ["O", 0.5451, 0.4549, 0.6478], ["O", 0.0347, 0.1533, 0.0323], ["O", 0.8421, 0.0486, 0.8834], ["O", 0.9585, 0.6699, 0.0761], ["O", 0.3698, 0.0413, 0.8081], ["Nb", 0.21, 0.5954, 0.6893], ["O", 0.6212, 0.0099, 0.7975], ["O", 0.6616, 0.0872, 0.4363], ["O", 0.2135, 0.0767, 0.1509], ["O", 0.7044, 0.4377, 0.4673], ["O", 0.8673, 0.2182, 0.4726], ["N", 0.1782, 0.5201, 0.5402]]}, "run_times": ["r²SCAN and HSE06 on the channel's crystal in our DFT code (8 atoms): 8 s on 16 vCPUs (Intel Xeon).", "melt and quench of the insulator on the channel with PET-MAD, 10 runs (274 atoms): 1,014 to 1,806 s each on 16 vCPUs (AMD EPYC, Intel Xeon).", "r²SCAN relaxation of the stack in our DFT code, 10 runs (370 atoms): 288 to 657 s each on 16 vCPUs (AMD EPYC, Intel Xeon).", "melt, quench and vibrations of the glass with PET-MAD, on its energy's gradient, 6 runs (105 atoms): 4,438 to 4,588 s each on 4 vCPUs (AMD EPYC).", "r²SCAN relaxation of the glass in our DFT code, 6 runs (105 atoms): 163 to 888 s each on 16 vCPUs (AMD EPYC, Intel Xeon).", "levels of the glass in our DFT code, once with HSE06 and twice with dielectric-dependent PBE0, 6 runs (105 atoms): 333 to 577 s each on 16 vCPUs (AMD EPYC, Intel Xeon)."]}